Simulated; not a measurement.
{"formula": "SnO2", "space_group": "P4_2/mnm", "property": "shifts of the vibrations at Γ with pressure", "method": {"name": "harmonic modes at Γ, from force constants by perturbation theory in r²SCAN, in cells with 2% less and more volume, with the shape and atoms relaxed", "program": "The DFT code, with our own scripts for the modes and their slopes", "known_error": "In our tests on 14 insulators without moments, half of 62 measured slopes, all under 10 cm⁻¹ per GPa, were met within 0.4, and nine in ten within 1.1."}, "notes": ["A Grüneisen parameter is −d ln ν/d ln V, and a slope is that times the frequency over the bulk modulus, both at zero pressure and 0 K.", "In our tests, two codes' Grüneisen parameters differed by up to 0.15 for lines above 170 cm⁻¹, and mostly by up to 0.4 for those from 90 to 150, and none under 90 was compared. For a line near 90 cm⁻¹ that pressure softens fast, they were −5.9 and −4.4.", "Polar modes are taken at their transverse frequencies.", "The values leave out spin–orbit coupling.", "The remaining notes are on the crystal's structure and ground state.", "The gap of an oxide of Zn, Cd, In or tetravalent Sn in r²SCAN is often half the real one."], "values": {"highest_mode_slope_cm-1_per_GPa": 6.1, "highest_mode_gruneisen_parameter": 1.63, "least_gruneisen_parameter_of_modes_from_50_cm-1": -6.2, "modes": [{"frequency_cm-1": 119, "symmetry": "B1g", "allowed_in": "Raman", "gruneisen_parameter": -6.2, "slope_cm-1_per_GPa": -3.6, "kinetic_energy_and_motion": "O 100%"}, {"frequency_cm-1": 151, "symmetry": "B1u", "allowed_in": "neither Raman nor infrared", "gruneisen_parameter": 0.3, "slope_cm-1_per_GPa": 0.3, "kinetic_energy_and_motion": "Sn 92%"}, {"frequency_cm-1": 241, "symmetry": "Eu", "allowed_in": "infrared", "gruneisen_parameter": -0.41, "slope_cm-1_per_GPa": -0.5, "kinetic_energy_and_motion": "O 74%, Sn 26%"}, {"frequency_cm-1": 284, "symmetry": "Eu", "allowed_in": "infrared", "gruneisen_parameter": 1.66, "slope_cm-1_per_GPa": 2.3, "kinetic_energy_and_motion": "Sn 88%"}, {"frequency_cm-1": 372, "symmetry": "A2g", "allowed_in": "neither Raman nor infrared", "gruneisen_parameter": 0.54, "slope_cm-1_per_GPa": 1.0, "kinetic_energy_and_motion": "O 100%"}, {"frequency_cm-1": 460, "symmetry": "A2u", "allowed_in": "infrared", "gruneisen_parameter": 1.44, "slope_cm-1_per_GPa": 3.2, "kinetic_energy_and_motion": "O 79%, Sn 21%; stretches Sn–O"}, {"frequency_cm-1": 466, "symmetry": "Eg", "allowed_in": "Raman", "gruneisen_parameter": 1.47, "slope_cm-1_per_GPa": 3.4, "kinetic_energy_and_motion": "O 100%; stretches Sn–O"}, {"frequency_cm-1": 563, "symmetry": "B1u", "allowed_in": "neither Raman nor infrared", "gruneisen_parameter": 1.42, "slope_cm-1_per_GPa": 3.9, "kinetic_energy_and_motion": "O 92%; stretches Sn–O"}, {"frequency_cm-1": 598, "symmetry": "Eu", "allowed_in": "infrared", "gruneisen_parameter": 2.19, "slope_cm-1_per_GPa": 6.5, "kinetic_energy_and_motion": "O 93%; stretches Sn–O"}, {"frequency_cm-1": 624, "symmetry": "A1g", "allowed_in": "Raman", "gruneisen_parameter": 1.8, "slope_cm-1_per_GPa": 5.5, "kinetic_energy_and_motion": "O 100%; stretches Sn–O"}, {"frequency_cm-1": 764, "symmetry": "B2g", "allowed_in": "Raman", "gruneisen_parameter": 1.63, "slope_cm-1_per_GPa": 6.1, "kinetic_energy_and_motion": "O 100%; stretches Sn–O"}], "bulk_modulus_GPa": 203, "percent_change_of_axes_for_1_percent_of_volume": {"a": 0.41, "c": 0.18}}, "measured": ["The measured highest zone-centre phonon that isn't an LO mode is 781 cm⁻¹ (quoted by Casali et al., Journal of Physics: Condensed Matter, 2013).", "A measured frequency includes anharmonicity, which a harmonic one leaves out, and a mode that the measurement doesn't see can lie higher.", "Measured: bulk modulus 212.3 GPa (cassiterite (rutile structure), 298 K, adiabatic).", "Measured: bulk modulus 205 GPa.", "Measured: bulk modulus 218 GPa (rutile, K' assumed 7)."], "structure": {"cell": {"a": 4.76, "c": 3.201}, "sites": [["Sn", "2a", 0, 0, 0], ["O", "4f", 0.3059, 0.3059, 0]], "relaxed_in": "r²SCAN", "starting_structure": "a calculated one from the Materials Project"}, "ground_state": {"method": "r²SCAN", "program": "dft", "energy_above_hull_meV_per_atom": 0, "magnetic_order": "none"}, "notes_on_the_results": {"notes": ["A separate calculation of its harmonic spectrum, by frozen waves, found no imaginary mode at its own wavevectors.", "The remaining notes are on the crystal's structure and ground state.", "The crystal's relaxation began in space group Pnnm with 6 atoms in the primitive cell, and ended within 0.03 Å of the higher symmetry of space group P4_2/mnm."]}, "run_times": {"this_property": ["r²SCAN relaxation in a fixed cell, 5 runs (6 atoms, 504 k-points): from 7 s (1 step) to 10 s (2 steps) on 4 vCPUs (AMD EPYC), summing to 43 s.", "r²SCAN DFPT Γ-point phonons with their ground state, 3 runs (6 atoms, 192 k-points): 18 to 20 s each on 4 vCPUs (AMD EPYC), summing to 58 s.", "Together these used 6.7 vCPU-minutes."]}}